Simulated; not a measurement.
{"formula": "SrCrVO5", "space_group": "C2/c", "property": "effective masses", "method": {"name": "r²SCAN+U without spin–orbit coupling or phonons, as the bare bands' conductivity masses, averaged over each edge's carriers at 300 K", "program": "The DFT code and BoltzTraP2 26.3.1"}, "notes": ["A carrier's mass is the harmonic mean over directions.", "The distance to the next band is the least at one k-point, among the states within 0.1 eV of the edge.", "The moments are held in their order, which a real crystal may have lost at 300 K. Another order, even of nearly the same energy, can halve or double a heavy mass.", "Values are capped at 50 mₑ. A heavier mass is only rough, and the interpolation's noise can make it far too light.", "These masses can depend strongly on the U, and with the same U two codes differed by a quarter in one of our tests. Real carriers in such a crystal may hop as small polarons, which are left out.", "Coordinates of k are in the reciprocal axes of the conventional cell.", "The remaining notes are on the crystal's structure and ground state.", "In our tests on oxides, the gap in r²SCAN with a U missed measured ones by 0.5 eV on average, and was about as often too wide as too narrow.", "r²SCAN+U can choose the wrong magnetic order, or give one to a crystal that really has none."], "caution": "Some of these results are doubtful; see the notes after them.", "values": {"electron_mass_mₑ": 2.0, "electron_masses_by_direction_mₑ": {"along b": 1.3, "at 10° from the normal to the ab plane": 2.4, "at 10° from a": 3.2}, "electron_density_of_states_mass_mₑ": 2.1, "effective_density_of_conduction_states_at_300_K_per_cm3": 7.8e+19, "conduction_bottom_at": "Γ", "distance_to_the_next_conduction_band_of_its_spin_eV": 0.42, "hole_mass_mₑ": 3.9, "hole_masses_by_direction_mₑ": {"along c": 1.4, "along b": 48, "normal to the bc plane": "over 50"}, "hole_density_of_states_mass_mₑ": 9.8, "effective_density_of_valence_states_at_300_K_per_cm3": 7.7e+20, "valence_top_at": "zone-boundary point k = (0, 1, 0.5)", "distance_to_the_next_valence_band_of_its_spin_eV": 0.14}, "structure": {"cell": {"a": 6.864, "b": 9.081, "c": 7.202, "beta": 113.58}, "sites": [["Sr", "4e", 0, 0.3234, 0.25], ["Cr", "4a", 0, 0, 0], ["V", "4e", 0, 0.6861, 0.25], ["O", "4e", 0, 0.0634, 0.25], ["O", "8f", 0.0989, 0.2064, 0.61], ["O", "8f", 0.1901, 0.4283, 0.9108]], "relaxed_in": "r²SCAN+U (U = 1 eV on Cr and 1 eV on V)", "starting_structure": "a calculated one from the Alexandria database"}, "ground_state": {"method": "r²SCAN+U", "program": "dft", "energy_above_hull_meV_per_atom": 76, "magnetic_order": "antiferromagnetic"}, "notes_on_the_results": {"notes": ["Holes, whose edge lies at the zone-boundary point k = (0, 1, 0.5): 1.36 mₑ along c, 48.3 along b and 89 normal to the bc plane, with a harmonic mean of 3.91. Their density-of-states mass, with all bands and valleys, is 9.83 mₑ. At the edge's own wavevector, the next band of its spin lies 0.21 eV lower. Among the states within 0.1 eV of the edge, that vertical distance falls to about 0.14 eV.", "The gap of these bands, 0.92 eV, is well under HSE06's, 2.18, but HSE06 can overstate the gaps of such compounds, so either may be the nearer."], "on_the_method": {"known_error": "We have no test on magnets or on bands as narrow as its holes', whose masses depend strongly on the functional and the U, and whose real carriers often hop as small polarons."}}, "run_times": {"this_property": ["r²SCAN+U single point with band energies, 5 runs (16 atoms, 192 k-points, spin-polarised): from 35 s (bands at 148 k-points) to 68 s (bands at 320 k-points) on 16 vCPUs (AMD EPYC), summing to 4.3 min.", "BoltzTraP2, band interpolation and Boltzmann transport (16 atoms, 8 bands, 684 irreducible k-points): 14 s on 4 vCPUs (AMD EPYC).", "Together these used 70 vCPU-minutes."]}}